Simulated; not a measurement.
{"formula": "Ag2AuAsSe4", "space_group": "I-4", "property": "plasma frequency and Fermi velocity", "method": {"name": "r²SCAN+rVV10", "program": "The DFT code and BoltzTraP2 26.3.1", "known_error": "In our tests on 28 metals, its plasma frequencies missed the measured ones by 13% in the median and were mostly too high, most of all in the magnets Fe and FeSn, at 1.7 and 2.6 times the measured."}, "notes": ["The remaining notes are on the crystal's structure and ground state.", "r²SCAN+rVV10 puts Cu's and Ag's filled d levels too high, so such a compound's gap is typically 0.6 to 1.1 eV too narrow, and can close."], "caution": "Some of these results are doubtful; see the notes after them.", "values": {"plasma_frequency_eV": null, "rms_fermi_velocity_1e5_m_per_s": null, "resistivity_times_mean_free_path_1e-16_ohm_m2": null}, "structure": {"cell": {"a": 5.964, "c": 11.465}, "sites": [["Ag", "2a", 0, 0, 0], ["Ag", "2c", 0, 0.5, 0.25], ["Au", "2b", 0, 0, 0.5], ["As", "2d", 0, 0.5, 0.75], ["Se", "8g", 0.2276, 0.2656, 0.6298]], "relaxed_in": "r²SCAN+rVV10", "starting_structure": "a calculated one from the Alexandria database"}, "ground_state": {"method": "r²SCAN+rVV10", "program": "dft", "energy_above_hull_meV_per_atom": 124, "magnetic_order": "none"}, "notes_on_the_results": {"notes": ["BoltzTraP2 interpolated the bands from 8466 irreducible k-points. The sums over the Fermi surface are at 300 K, without spin–orbit coupling. The plasma frequency is Drude's, unscreened. All electrons are taken to have one mean free path λ, which isn't calculated. Correlations that make electrons heavier are left out. The figures below failed a check, so they are only a guide, and aren't given as values.", "The plasma frequency is 0.24 eV in the ab plane and 0.23 along c, with a root mean square of 0.24. The root-mean-square velocity is 2.59 × 10⁵ m/s. On their own k-mesh, these sums have 0.008 states per eV and atom at the Fermi level.", "The resistivity times λ is 2500 × 10⁻¹⁶ Ω m² in the ab plane and 2900 along c, with a harmonic mean of 2600. A product of over 999 isn't given as a value, since it is only rough, and the k-mesh's noise can make it far too low.", "With under 0.02 states per eV and atom at the Fermi level the sums are unsure, since the k-meshes may miss or misjudge such small pockets of carriers. The valence and conduction bands overlap by next to nothing, if at all, so the number of carriers depends strongly on the temperature."]}, "run_times": {"this_property": ["r²SCAN+rVV10 single point with band energies, 17 runs (8 atoms, 245 k-points): from 12 s (bands at 67 k-points) to 77 s (bands at 1,398 k-points) on 16 vCPUs (AMD EPYC), summing to 13 min.", "BoltzTraP2, band interpolation and Boltzmann transport, 5 runs (8 atoms, 3 bands): from 4 s (67 irreducible k-points) to 54 s (2,795 irreducible k-points) on 4 vCPUs (Intel Xeon), summing to 76 s.", "BoltzTraP2, band interpolation and Boltzmann transport (8 atoms, 3 bands, 8,466 irreducible k-points): 4.1 min on 32 vCPUs (AMD EPYC).", "Together these used 5.7 vCPU-hours."]}}